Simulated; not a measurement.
{"formula": "Ag3Au13", "space_group": "Amm2", "property": "orbital make-up of the electronic states", "method": {"name": "r²SCAN, with Löwdin's projections of the states", "program": "our DFT code", "known_error": "In our tests on 61 crystals, our DFT code and VASP agreed within 0.05 eV on a centre and 1 point on a share nine times in ten, but another choice of orbitals often changes a share by 10 to 60% of itself, and typically moves a centre by 0.1 eV, or by 0.3 for an early metal's d and 0.7 for a metal's p."}, "notes": ["Our DFT code projects the states on free atoms' orbitals, made orthogonal by Löwdin's method, and our own script averages over energy, so counts and shares are approximate.", "A shell's centre is the mean energy of the middle 80% of its filled states, over all its element's atoms, and its marks are the means around their 10% and 90% points. Its count includes its share of the bonds, so a formally empty shell has one too.", "Energies are from the Fermi level, and states are counted down to −12 eV. A shell may have gaps between its marks, so its centre is a mean and needn't be a level. Weight in a distant band can pull a mark far out, and the centre too.", "Densities of states are of both spins, and are converged to about 5%, except beside narrow peaks and in dips. Those at the Fermi level are averaged over about 0.1 eV, so beside a steep edge they take in its tail.", "These states are calculated without spin–orbit coupling, which would split Au 5d."], "caution": "Some of these results are doubtful; see the notes after them.", "values": {"filled_shells": {"Ag 4d": {"electrons_per_atom": 9.9, "centre_eV": -4.59, "lower_mark_eV": -6.3, "upper_mark_eV": -2.8}, "Au 5d": {"electrons_per_atom": 9.8, "centre_eV": -4.28, "lower_mark_eV": -6.3, "upper_mark_eV": -2.4}}, "states_at_the_fermi_level_per_eV_per_atom": 0.24, "mean_states_per_eV_per_atom_in_ranges_from_the_fermi_level": {"−1.5 to 0 eV": 0.26, "−0.3 to 0 eV": 0.27, "0 to 0.3 eV": 0.25, "0 to 1.5 eV": 0.26}, "shares_at_the_fermi_level_percent": {"Au 5d": 26, "Ag 4d": 3, "the rest": 71}, "states_at_the_fermi_level_per_eV_per_atom_of_its_element": {"Ag 4d": 0.039, "Au 5d": 0.076}}, "structure": {"cell": {"a": 8.25, "b": 8.226, "c": 8.234}, "sites": [["Ag", "2a", 0, 0, 0], ["Ag", "4c", 0.2498, 0, 0.2492], ["Au", "2a", 0, 0, 0.4977], ["Au", "2b", 0.5, 0, 0.0009], ["Au", "2b", 0.5, 0, 0.4982], ["Au", "4c", 0.2495, 0, 0.7505], ["Au", "4d", 0, 0.2491, 0.2492], ["Au", "4e", 0.5, 0.2491, 0.2496], ["Au", "8f", 0.2493, 0.2496, 0.9997]], "relaxed_in": "r²SCAN", "starting_structure": "a calculated one from the Alexandria database"}, "ground_state": {"method": "r²SCAN", "program": "our DFT code", "energy_above_hull_meV_per_atom": 4, "magnetic_order": "none"}, "notes_on_the_results": {"notes": ["Within 1.5 eV of the Fermi level the density of states, per eV and atom and averaged over about 0.1 eV, is highest (0.30) at +0.65 eV. Within 1.5 eV of the Fermi level it is lowest (0.21) at +1.15 eV.", "The rest of the states lies in shells that aren't named, such as most elements' outer s, or in no orbital, as between the atoms. At the Fermi level it is so large that the named shells are a poor description. Most metals' empty p shells aren't projected on, so their neighbours' counts and shares take in part of that weight."]}, "run_times": {"this_property": ["Our DFT code, r²SCAN single point with density of states (16 atoms, 180 k-points, 968-point k-mesh for the density of states): 2.2 min on 16 vCPUs (Intel Xeon)."]}}